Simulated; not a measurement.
{"formula": "Ba2CaIn2P4", "space_group": "C2/m", "property": "refractive index and optical absorption", "method": {"name": "r²SCAN+rVV10 by independent particles, moved to HSE06's gap, without excitons, local fields, phonons or spin–orbit coupling", "program": "dft", "known_error": "In our tests on 54 crystals with direct gaps over 1.2 eV, it missed the refractive index measured below the gap by 3% on average, while Abbe numbers were about a quarter too high, and absorption near the edge was often only half the measured."}, "notes": ["The onsets share the error of HSE06's gap. In our tests on 150 semiconductors to which it gave 1 to 4 eV, HSE06 missed the measured gap by 0.3 eV on average, and was up to about 1 eV too narrow in ionic ones.", "Coordinates of k are in the reciprocal axes of the conventional cell."], "caution": "Some of these results are doubtful; see the notes after them.", "values": {"refractive_index_at_long_wavelengths": 3.04, "electronic_permittivity": 9.23, "refractive_index_at_589_nm": 3.63, "refractive_index_at_589_nm_by_polarisation": {"at 18° from c": 3.54, "along b": 3.57, "at 37° from a": 3.79}, "birefringence_at_long_wavelengths": 0.116, "birefringence_at_589_nm": 0.254, "abbe_number": null, "onset_of_direct_absorption_at_1_per_μm_eV": 1.43, "onset_above_band_gap_eV": 0.29, "onset_of_direct_absorption_at_10_per_μm_eV": 2.32, "direct_absorption_at_589_nm_per_μm": 7.1, "efficiency_of_an_ideal_solar_cell_0.5_μm_thick_by_direct_absorption_percent": 24.4}, "structure": {"cell": {"a": 16.009, "b": 4.176, "c": 7.614, "beta": 108.73}, "sites": [["Ba", "4i", 0.1219, 0, 0.5464], ["Ca", "2a", 0, 0, 0], ["In", "4i", 0.3339, 0, 0.0098], ["P", "4i", 0.2141, 0, 0.2025], ["P", "4i", 0.4807, 0, 0.254]], "relaxed_in": "r²SCAN+rVV10", "starting_structure": "a calculated one from the Alexandria database"}, "ground_state": {"method": "r²SCAN+rVV10", "program": "dft", "energy_above_hull_meV_per_atom": 12, "magnetic_order": "none"}, "notes_on_the_results": {"notes": ["Every transition is moved up by 0.37 eV, which makes the least direct gap 1.15 eV, as in HSE06. That is also its band gap, to within 0.02 eV.", "The transition across r²SCAN+rVV10's least direct gap, at the zone-boundary point k = (1, 0, 0), is weak: its Kane energy 2|p|²/m is 0.21 eV, as a mean over polarisations. The first transition at that point whose mean Kane energy is 1 eV or more lies 1.76 eV higher.", "Some polarisation reaches 1 per μm at 1.21 eV, and at 1.97 eV all of them do, a spread of 0.75 eV. The first polarisation lies at 12° from c and the last nearly perpendicular to the bc plane, 75° apart.", "Up to 8 eV, the mean ε₂, smoothed, has a peak of 16 at 4.4 eV.", "Light of 589 nm lies above the direct gap, so the index there is the real part of a complex one, which we haven't tested and which can change fast with the wavelength. The mean index rises by 0.1799 from 656 to 486 nm, for an Abbe number of 14.6, which doesn't count, since the crystal absorbs at or near those wavelengths.", "Sunlight (AM1.5G) offers 43.1 mA/cm² above the band gap of 1.14 eV, of which a film 500 nm thick on a mirror, with no reflection at its front, absorbs 31.7. With only the radiative loss of a perfect absorber with that gap, a film's efficiency would be 24.4%.", "The remaining notes are on the crystal's structure and ground state.", "At its size, the gap in r²SCAN+rVV10 is typically 20 to 40% too narrow, by our tests, and can be under half the real one."]}, "run_times": {"this_property": ["HSE06 single point with band energies (9 atoms, 80 k-points, bands at 6 k-points): 29 s on 16 vCPUs (AMD EPYC).", "r²SCAN+rVV10 single point with independent-particle optics, 2 runs (9 atoms, 160 k-points): 34 s (1 k-point for the optics, 30 empty bands) and 11 min (59 empty bands) on 4 vCPUs (AMD EPYC).", "Together these used 54 vCPU-minutes."]}}